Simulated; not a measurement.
{"formula": "KPbHgCl5", "space_group": "C2/c", "property": "Bader charges", "method": {"name": "r²SCAN+rVV10, with Bader's analysis of the density", "program": "our DFT code", "known_error": "In our tests on over 100 crystals, our DFT code's and VASP's mean charges of an element differed by 0.01 e in the median, and by about 0.3 e at most, in perchlorates, where our DFT code's match a calculation with all the electrons."}, "notes": ["Sites are numbered by element in the order of the structure's list, and are given only where an element's atoms differ by 0.05 e or more.", "A Bader charge is not an oxidation state: in a salt it's usually smaller, and in an alloy it also counts how the atoms share the space.", "Our own script averages the atoms' charges, and gives any maximum of the density on a bond between two like atoms of a non-metal or metalloid to those atoms.", "The values leave out spin–orbit coupling.", "The remaining notes are on the crystal's structure and ground state.", "Without spin–orbit coupling, the gap in r²SCAN+rVV10 of a halide of Tl or Pb is typically about 10% too narrow.", "With spin–orbit coupling a gap in r²SCAN+rVV10 is usually too narrow, so it needn't be nearer the real one than the gap without."], "values": {"mean_charges_e": {"K": 0.88, "Pb": 1.34, "Hg": 0.9, "Cl": -0.62}, "charges_of_unlike_sites_e": {"Cl1": -0.7, "Cl2": -0.6, "Cl3": -0.61}, "mean_basin_volumes_Å3": {"K": 22.9, "Pb": 24.5, "Hg": 25.4, "Cl": 35.1}}, "structure": {"cell": {"a": 8.991, "b": 12.312, "c": 9.911, "beta": 112.49}, "sites": [["K", "4e", 0, 0.3533, 0.25], ["Pb", "4a", 0, 0, 0], ["Hg", "4e", 0, 0.6812, 0.25], ["Cl", "4e", 0, 0.1046, 0.25], ["Cl", "8f", 0.1359, 0.2101, 0.6184], ["Cl", "8f", 0.17, 0.4418, 0.9568]], "relaxed_in": "r²SCAN+rVV10", "starting_structure": "a calculated one from the Alexandria database"}, "ground_state": {"method": "r²SCAN+rVV10", "program": "our DFT code", "energy_above_hull_meV_per_atom": 80, "magnetic_order": "none"}, "notes_on_the_results": {"notes": ["The basins leave out 2% of the cell, where the density is under 0.001 electrons per bohr³."]}, "run_times": {"this_property": ["Our DFT code, r²SCAN+rVV10 single point with Bader charges (16 atoms, 84 k-points): 22 s on 16 vCPUs (Intel Xeon)."]}}